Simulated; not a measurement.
{"subject": "A step of wet etching: the Si–Si bond of SiH₃–SiH₃, attacked in water by two HF, with 3 further water molecules", "context": "The cluster is a free molecule that stands for one site of silicon, with no lattice to hold it. The etchant is met in concentrated HF. Clusters and etchants are crossed systematically, so this needn't be a workable etch, and one step's rate isn't a film's etch rate.", "cluster_smiles": "[SiH3:1][SiH3:2]", "etchant_smiles": "[FH:3].F", "numbered_atoms": "1 is the centre, 2 leaves it, and 3 or an atom like it attacks. Protons on N, O, S and halogens are free to move, so the names are of the starting forms.", "total_charge": 0, "method": {"search": "A learned potential (OrbMol-v2), with a correction for the solvent that we fitted to DFT, searched at random for the complexes, intermediates and saddles, with protons passing directly or by way of the other molecules. It kept only paths on which the named etchant breaks the named bond, though a water may bind the centre too, and which leave the cluster's other bonds whole. So an attack by another of the molecules, on another bond or on a capping group may be faster. Most of that search ran on a quicker network that we taught to copy the potential, which then refined the lowest. All structures are closed shells, so no path by way of radicals, or of the solid's own electrons and holes, was searched.", "structures_and_vibrations": "B3LYP-D4 in PySCF, in a C-PCM continuum of water with SMD's radii (but at least 2 Å for metals), then converged the lowest candidates, followed each saddle downhill to both its ends by relaxations in short steps, and gave the vibrations, by differences of its forces. Its basis is def2-SVP on H to F, and def2-TZVP on heavier atoms without the main groups' f functions, with diffuse functions on N, chalcogens and halogens. Every structure, vibration and energy here is from DFT or beyond. ", "energies": "Final energies are single points by PySCF, in the def2-TZVPD basis with density fitting, in SMD's continuum of water at 25 °C, with SMD18's radii for Br and I and at least 2 Å for each metal. Elements past Kr have def2's scalar-relativistic core potentials, and there is no other relativity, no spin–orbit coupling and no counterpoise correction. The second continuum is C-PCM, with 1.2 times the van der Waals radii (1.32 Å for H, and at least 2.4 Å for metals) and no surface tensions. The values in a vacuum are on the same structures. There most ions with two or more negative charges don't bind their last electrons, which only the basis holds in. CCSD(T) is a composite estimate of its basis limit in a vacuum, with ωB97M-V's solvation energy added: Hartree–Fock in quadruple zeta, MP2's correlation extrapolated from triple and quadruple zeta (both by PySCF), and Psi4's DLPNO-CCSD(T) less its local MP2 in triple zeta, with its normal cut-offs, but for a tight one on pairs and looser ones on triples. The bases are jun-cc-pV(n+d)Z for H, B to F and Al to Cl, cc-pwCVnZ for the d block, and aug-cc-pwCVnZ less its highest diffuse shell for the heavier p block, with core potentials from Cu on. The d block's outer cores and the heavier p block's d shells are correlated, and other cores are frozen. On 14 small reactions of ours, the local approximation was 0.014 eV (0.6% of their mean size) from canonical CCSD(T) on average, and at most 0.04 eV (3%), and bound every complex a little too weakly.", "charges_and_bond_orders": "Charges, Wiberg's bond orders (both in intrinsic atomic orbitals) and frontier levels are ωB97M-V's in SMD. Atoms are numbered by their lines in that point's own structure, and angles are in degrees.", "free_energies": "A free energy adds to each method's energy the zero-point and thermal terms of a rigid rotor and harmonic oscillator, with Grimme's free-rotor entropy for soft modes, at 1 mol/L. Each state is the lowest arrangement that was found for it, with no symmetry number or entropy of conformers, so values are for one bond. Changes of conformer and of hydrogen bonds, the moves of protons away from an intermediate's centre or within the reactants' and products' complexes, and a metal's uptake of water are all taken to be fast.", "barriers_and_rates": "The barrier is the largest rise in free energy along the path, from the separate reactants, their complex, or any intermediate that is reached before that rise's top. B3LYP-D4, with estimated thermal terms, judges which minima off the path are so reached. But where such a minimum seemed deep enough to raise the barrier, and its way in lay within about 30 kJ/mol of that top, ωB97M-V at 25 °C settles it for all methods. Every method's barrier is along the path that is lowest by ωB97M-V, which needn't be its own lowest. Rates are Eyring's, with no tunnelling or recrossing. The continuum is that of pure water at 25 °C at every temperature, which is a rough stand-in for a hot or concentrated bath, and its own entropy is counted in the energy. Bringing molecules together costs a gas's entropy here, so a barrier from the separate reactants probably grows too fast with temperature, by roughly 15 kJ/mol in 100 K, and these rates give no reliable activation energy."}, "known_errors": "These calculations missed their check against measurements, in every method. On 31 measured rates of molecules in water, ωB97M-V's barriers are 13 kJ/mol (17%) off on average, which is over a hundredfold in rate. It orders 49 of 53 clearly different pairs of molecules' rates rightly, but its differences are about as far off as the measured ones are large. Against 19 etch rates of Si, Ge and their compounds, each taken as one site's barrier, it's 27 kJ/mol (30%) off, and orders only 16 of 21 clear pairs rightly, so it doesn't predict selectivities. Its 22 activation energies are 30 kJ/mol (51%) too low on average. No molecule tested an oxidation, fluoride's attack on Si, or any bond of Si or Ge but Si–O, and nothing tested HfO₂, ZrO₂, a low-k film or any III–V compound but AlN. For Si–Si and Si–H bonds, ωB97M-V's barriers are 4 kJ/mol (5%) off on average against five etch rates of silicon, in baths with no oxidant. In our own tests, three new searches in place of the one, with an earlier and less thorough way of following them up, moved 102 barriers by 4 kJ/mol (6%) on average, 13 of them by over 10, and by at most 26. Converging and vibrating the structures again in a triple-zeta basis on every atom moved 21 smaller cases' barriers by 1.2 kJ/mol (1.4%) on average, and by at most 4. The forces leave out the grid's response. Adding it, on a finer grid, moved 34 structures' free energies by 0.3 kJ/mol on average (0.4% of a typical barrier), and by at most 3.", "separate_reactants": {"about": "The zero of every level is the cluster alone at 1 mol/L, and the etchant together with its waters at 1 mol/L, each in the continuum. That leaves out the coming together of HF and HF from a dilute bath, whose free energy is +4 kJ/mol by ωB97M-V at 1 mol/L, from three waters round each.", "cluster": {"centre": "Si1", "centre's_charge": 0.39, "centre's_neighbours": [{"atoms": "Si1–Si2", "group": "SiH₃, which leaves", "length_ang": 2.348, "bond_order": 1.01, "charge": 0.39}, {"atoms": "Si1–H3", "group": "H", "length_ang": 1.487, "bond_order": 0.96, "charge": -0.13, "angle_from_the_leaving_atom": 110}, {"atoms": "Si1–H4", "group": "H", "length_ang": 1.487, "bond_order": 0.96, "charge": -0.13, "angle_from_the_leaving_atom": 110}, {"atoms": "Si1–H5", "group": "H", "length_ang": 1.487, "bond_order": 0.96, "charge": -0.13, "angle_from_the_leaving_atom": 110}], "highest_filled_eV": -10.248, "lowest_empty_eV": 1.155}, "etchant_with_its_waters": {"molecules": "2 HF + 3 H₂O", "highest_filled_eV": -11.835}}, "mechanism": "direct: no adduct of the new group was found to lie on the path", "lowest_path_found": [{"point": "the reactants' complex", "molecules": "Si₂H₆ + 2 HF + 3 H₂O", "free_energy_at_25_C_kJ_per_mol": {"ωB97M-V": 27.8, "PBE0-D3(BJ)": 27.1, "r²SCAN-D4": 26.7, "LC-ωPBE-D3(BJ)": 27.0, "CCSD(T)": 30.4, "ωB97M-V in C-PCM": 33.8}, "energy_without_thermal_terms_by_ωB97M-V_kJ_per_mol": -16.2, "centre": "Si1", "centre's_charge": 0.39, "centre's_neighbours": [{"atoms": "Si1–Si2", "group": "SiH₃, which leaves", "length_ang": 2.348, "bond_order": 1.01, "charge": 0.38}, {"atoms": "Si1–H8", "group": "H", "length_ang": 1.486, "bond_order": 0.96, "charge": -0.13, "angle_from_the_leaving_atom": 111}, {"atoms": "Si1–H9", "group": "H", "length_ang": 1.485, "bond_order": 0.96, "charge": -0.13, "angle_from_the_leaving_atom": 111}, {"atoms": "Si1–H10", "group": "H", "length_ang": 1.488, "bond_order": 0.96, "charge": -0.13, "angle_from_the_leaving_atom": 109}]}, {"point": "saddle 1", "what": "Between the two ends of its descents, Si1–F3 forms, Si1–Si2 breaks, H14 moves from F3 to O6, H16 moves from O5 to Si2, H18 moves from O6 to F4, H20 moves from O7 to O5 and H21 moves from F4 to O7.", "unstable_mode_per_cm": "118i", "that_mode_mostly_changes": ["Si2–H16", "Si1–Si2", "O7–H20"], "free_energy_at_25_C_kJ_per_mol": {"ωB97M-V": 118.2, "PBE0-D3(BJ)": 119.7, "r²SCAN-D4": 115.0, "LC-ωPBE-D3(BJ)": 132.3, "CCSD(T)": 130.4, "ωB97M-V in C-PCM": 129.9}, "energy_without_thermal_terms_by_ωB97M-V_kJ_per_mol": 72.6, "centre": "Si1", "centre's_charge": 0.94, "centre's_neighbours": [{"atoms": "Si1–Si2", "group": "SiH₃, which leaves", "length_ang": 3.031, "bond_order": 0.31, "charge": -0.1}, {"atoms": "Si1–F3", "group": "F", "length_ang": 1.69, "bond_order": 0.5, "charge": -0.6, "hydrogen_bonds_accepted": 1, "angle_from_the_leaving_atom": 167}, {"atoms": "Si1–H8", "group": "H", "length_ang": 1.472, "bond_order": 0.92, "charge": -0.17, "angle_from_the_leaving_atom": 83}, {"atoms": "Si1–H9", "group": "H", "length_ang": 1.472, "bond_order": 0.92, "charge": -0.17, "angle_from_the_leaving_atom": 88}, {"atoms": "Si1–H10", "group": "H", "length_ang": 1.475, "bond_order": 0.91, "charge": -0.16, "angle_from_the_leaving_atom": 67}], "other_changing_bonds": [{"atoms": "Si2–H16", "length_ang": 2.128, "bond_order": 0.25}, {"atoms": "F4–H18", "length_ang": 1.02, "bond_order": 0.54}, {"atoms": "O5–H16", "length_ang": 1.067, "bond_order": 0.6}, {"atoms": "O5–H20", "length_ang": 1.069, "bond_order": 0.58}, {"atoms": "O6–H18", "length_ang": 1.399, "bond_order": 0.27}, {"atoms": "O7–H20", "length_ang": 1.42, "bond_order": 0.25}], "other_imaginary_modes_counted_as_real_per_cm": ["20i"]}, {"point": "the products' complex", "molecules": "SiH₃F + SiH₄ + HF + 3 H₂O", "free_energy_at_25_C_kJ_per_mol": {"ωB97M-V": -62.0, "PBE0-D3(BJ)": -34.2, "r²SCAN-D4": -45.5, "LC-ωPBE-D3(BJ)": -44.9, "CCSD(T)": -55.6, "ωB97M-V in C-PCM": -58.4}, "energy_without_thermal_terms_by_ωB97M-V_kJ_per_mol": -107.6, "centre": "Si1", "centre's_charge": 1.07, "centre's_neighbours": [{"atoms": "Si1–Si2", "group": "SiH₄, which leaves", "length_ang": 4.154, "bond_order": 0, "charge": 0.57}, {"atoms": "Si1–F3", "group": "F", "length_ang": 1.662, "bond_order": 0.55, "charge": -0.63, "hydrogen_bonds_accepted": 0}, {"atoms": "Si1–H8", "group": "H", "length_ang": 1.474, "bond_order": 0.92, "charge": -0.18}, {"atoms": "Si1–H9", "group": "H", "length_ang": 1.474, "bond_order": 0.92, "charge": -0.17}, {"atoms": "Si1–H10", "group": "H", "length_ang": 1.473, "bond_order": 0.91, "charge": -0.19}]}], "barrier": {"at_25_C_kJ_per_mol": {"ωB97M-V": 118.2, "PBE0-D3(BJ)": 119.7, "r²SCAN-D4": 115.0, "LC-ωPBE-D3(BJ)": 132.3, "CCSD(T)": 130.4, "ωB97M-V in C-PCM": 129.9}, "range_over_the_methods_kJ_per_mol": 17.3, "that_range_as_percent_of_ωB97M-V's_barrier": 15, "by_ωB97M-V_it_runs": "from the separate reactants to saddle 1", "its_parts_by_ωB97M-V_kJ_per_mol": {"energy_in_a_vacuum": 109.8, "the_continuum": -37.2, "zero_point_energy": 0.9, "thermal_enthalpy": 1.5, "minus_T_times_entropy": 43.2}, "the_same_rise_by_the_structures'_B3LYP-D4_kJ_per_mol": 136.3}, "rates": [{"celsius": 25, "barrier_by_ωB97M-V_kJ_per_mol": 118.2, "log10_of_the_rate_per_second_with_1_mol_per_L_of_etchant_with_its_parts_together": {"ωB97M-V": -7.9, "PBE0-D3(BJ)": -8.2, "r²SCAN-D4": -7.4, "LC-ωPBE-D3(BJ)": -10.4, "CCSD(T)": -10.1, "ωB97M-V in C-PCM": -10.0}}, {"celsius": 80, "barrier_by_ωB97M-V_kJ_per_mol": 126.8, "log10_of_the_rate_per_second_with_1_mol_per_L_of_etchant_with_its_parts_together": {"ωB97M-V": -5.9, "PBE0-D3(BJ)": -6.1, "r²SCAN-D4": -5.4, "LC-ωPBE-D3(BJ)": -8.0, "CCSD(T)": -7.7, "ωB97M-V in C-PCM": -7.6}}], "net_reaction": {"about": "That bond's reaction with the neutral reagent, between separate molecules in the continuum with no explicit water, each at 1 mol/L but for water, which is pure. Against eight measured equilibria, ωB97M-V's net reactions are 28 kJ/mol (109%) too favourable for the four in which HF replaces a borate's OH, and 6 (47%) off on average for the rest. Against the NBS tables (Wagman et al., J. Phys. Chem. Ref. Data 11, Suppl. 2, 1982), ωB97M-V in SMD hydrates a lone HF 14 kJ/mol (43%) too weakly, and a water 4 kJ/mol (16%) too strongly, which by itself makes the side with HF too high.", "smiles": "F + [SiH3][SiH3] >> F[SiH3] + [SiH4]", "free_energy_at_25_C_kJ_per_mol": {"ωB97M-V": -116.2, "PBE0-D3(BJ)": -93.1, "r²SCAN-D4": -108.8, "LC-ωPBE-D3(BJ)": -101.3, "CCSD(T)": -111.1, "ωB97M-V in C-PCM": -117.5}, "energy_without_thermal_terms_by_ωB97M-V_kJ_per_mol": -111.5}, "other_saddles_or_held_points": {"about": "These are the structures' own B3LYP-D4 energies, with no thermal terms, above the reactants' complex. None is on the paths above.", "list": [{"between": ["the products' complex", "an intermediate with the bond broken and a new group on the centre"], "is_a_saddle": true, "energy_kJ_per_mol": 106.5, "changing_bonds_ang": ["O–H 1.25", "O–H 1.17"]}, {"between": ["the reactants' complex", "an intermediate with the bond broken and a new group on the centre"], "is_a_saddle": false, "energy_kJ_per_mol": 110.3, "changing_bonds_ang": ["Si–Si 3.82"]}]}, "starts_in_the_search": 8642, "series": ["Si–SiH₃, with H or SiH₃ on the centre, in which what changes is the number of SiH₃ groups on the centre", "Si–SiH₃, with H or OH on the centre, in which what changes is the number of OH groups on the centre", "Si–SiH₃, with H or F on the centre, in which what changes is the number of F groups on the centre", "MH₃–M′H₃, in which what changes is the elements M and M′", "Si–SiH₃, with H or NH₂ on the centre, in which what changes is the number of NH₂ groups on the centre", "SiH₃–SiH₃ with each etchant"], "structures_ang": {"the separate cluster": ["Si 0.959 0.636 -0.232", "Si -0.959 -0.636 0.233", "H 0.786 1.385 -1.506", "H 1.211 1.614 0.860", "H 2.148 -0.247 -0.360", "H -1.225 -1.594 -0.873", "H -0.777 -1.407 1.492", "H -2.143 0.249 0.387"], "the reactants' complex": ["Si 2.024 1.808 -0.981", "Si 1.335 -0.369 -1.529", "F -1.026 1.836 0.877", "F -2.599 -1.899 0.300", "O -2.651 0.664 -0.477", "O -0.532 -2.381 1.405", "O 0.424 -0.050 2.244", "H 1.097 2.815 -1.560", "H 2.087 1.998 0.490", "H 3.382 2.051 -1.538", "H -0.111 -0.563 -1.262", "H 1.583 -0.625 -2.973", "H 2.103 -1.369 -0.740", "H -1.702 1.344 0.292", "H -1.692 -2.115 0.767", "H -2.646 -0.292 -0.227", "H -2.390 0.686 -1.413", "H 0.099 -2.787 0.789", "H -0.116 -1.517 1.699", "H 1.368 0.100 2.084", "H -0.038 0.665 1.755"], "saddle 1": ["Si 0.250 -0.249 1.451", "Si 0.290 -3.130 0.510", "F 0.370 1.209 2.296", "F -0.742 3.020 -1.178", "O -0.891 -1.213 -1.728", "O -0.136 3.613 1.088", "O 0.392 0.841 -2.297", "H 1.351 -0.103 0.484", "H -1.114 -0.137 0.910", "H 0.456 -1.213 2.548", "H 1.694 -3.303 1.040", "H -0.525 -3.743 1.623", "H 0.247 -4.252 -0.510", "H 0.040 2.798 1.605", "H 1.304 0.777 -1.970", "H -0.461 -1.713 -0.889", "H -0.842 -1.825 -2.486", "H -0.500 3.266 -0.218", "H -0.866 4.063 1.545", "H -0.324 -0.339 -1.968", "H 0.006 1.633 -1.855"], "the products' complex": ["Si 2.469 0.248 0.564", "Si -0.884 2.413 -0.588", "F 3.592 1.474 0.577", "F -2.726 -1.116 -0.729", "O -1.498 -1.079 1.780", "O -0.588 -1.495 -1.807", "O 0.826 -1.586 0.493", "H 1.801 0.431 1.865", "H 3.325 -0.945 0.435", "H 1.663 0.591 -0.620", "H -0.913 1.567 0.628", "H -2.141 3.199 -0.672", "H 0.273 3.339 -0.518", "H 0.022 -1.425 1.059", "H -1.478 -0.167 2.111", "H -2.062 -1.039 0.980", "H -0.759 1.556 -1.792", "H -0.309 -0.705 -2.297", "H -1.842 -1.259 -1.218", "H 0.037 -1.567 -1.037", "H 1.192 -2.435 0.786"]}, "run_times": ["search by a learned potential (OrbMol-v2) plus a model of solvation, 2 runs (13 to 21 atoms): 159 to 1,490 s each on 16 vCPUs (AMD EPYC, Intel Xeon).", "convergence of saddles, with the descents to their ends, by B3LYP-D4 in C-PCM water, in PySCF, 5 runs (21 atoms): 447 to 1,360 s each on 8 vCPUs (AMD EPYC, Intel Xeon).", "relaxation of the lowest candidates by B3LYP-D4 in C-PCM water, in PySCF, 2 runs (21 atoms): 234 to 241 s each on 8 vCPUs (AMD EPYC).", "vibrations by B3LYP-D4 in C-PCM water, in PySCF, 3 runs (21 atoms): 278 to 299 s each on 16 vCPUs (Intel Xeon).", "search by a learned potential (OrbMol-v2) plus a model of solvation, 4 runs (2 to 8 atoms): 11 to 21 s each on 4 vCPUs (AMD EPYC).", "relaxation of the lowest candidates by B3LYP-D4 in C-PCM water, in PySCF, 5 runs (2 to 13 atoms): 12 to 132 s each on 4 vCPUs (AMD EPYC).", "vibrations by B3LYP-D4 in C-PCM water, in PySCF, 5 runs (2 to 13 atoms): 7 to 175 s each on 4 vCPUs (AMD EPYC).", "def2-TZVPD single points in PySCF, in four functionals in SMD water, and in ωB97M-V also in C-PCM and a vacuum, 8 runs (2 to 21 atoms): 11 to 302 s each on 4 vCPUs (AMD EPYC, Intel Xeon)."]}